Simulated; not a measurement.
{"formula": "Ca2Rh3GaGe4", "space_group": "P-4m2", "property": "relaxed structure and formation energy", "method": {"name": "r²SCAN", "program": "dft", "known_error": "On alloys and other crystals with few anions or none in our tests, it missed measured formation enthalpies by 0.05 eV per atom and volumes by 1.5% on average. Its competing phases and elements may have used any of our builds. Put on one zero, their energies agreed within 0.13 meV per atom in nine of ten, but about one magnetic run in fifty ended in another state."}, "notes": ["A learned potential took the relaxation's first steps, and DFT finished it. No distortion of lower symmetry was looked for, except any that an order of spins or orbitals brings, so the crystal may be unstable against one.", "The hull is built from a list of measured and predicted phases of these elements, in the same method. Most of those were relaxed by a learned potential and then loosely by DFT, which in a few left the potential's cell as it was.", "In our tests the cohesive energies of 22 transition metals missed by 0.4 eV per atom on average, and a compound carries its elements' errors in proportion.", "The states at the Fermi level are averaged over about 0.1 eV.", "A label such as Rh1 counts that element's sites, in the structure's order.", "The formation energy is relative to fcc Ca, fcc Rh, α-Ga and diamond Ge.", "Our list of phases has no other structure of this formula, so none was compared."], "values": {"formation_energy_eV_per_atom": -0.641, "energy_above_hull_meV_per_atom": 115, "cohesive_energy_eV_per_atom": 4.53, "band_gap_eV": 0.0, "states_at_fermi_level_per_eV_per_atom": 0.53, "unenhanced_sommerfeld_coefficient_mJ_per_K2_per_mol_of_atoms": 1.25, "density_g_per_cm3": 6.84, "volume_Å3_per_atom": 18.19, "magnetic_order": "none", "dimensions_of_bonding": 3, "is_polar": false, "nearest_neighbours_Å": {"Rh–Ge": 2.46, "Ga–Ge": 2.56, "Ca–Ge": 3.17}, "neighbours": {"Ca": "8 Ge (4 at 3.17 and 4 at 3.32 Å), 6 Rh (4 at 3.20 and 2 at 3.39 Å) and 2 Ga at 3.39 Å", "Rh1": "4 Ge at 2.56 Å, 4 Ga at 2.94 Å and 4 Ca at 3.39 Å", "Rh2": "5 Ge at 2.46 Å and 4 Ca at 3.20 Å", "Ga": "4 Ge at 2.56 Å, 4 Rh at 2.94 Å and 4 Ca at 3.39 Å", "Ge1 and Ge2": "4 Rh at 2.46 Å, 4 Ge at 2.94 Å and 4 Ca at 3.32 Å [distorted cuboctahedron]", "Ge3": "3 Rh (1 at 2.46 and 2 at 2.56 Å), 2 Ga at 2.56 Å and 4 Ca at 3.17 Å"}, "shortest_distances_of_other_pairs_Å": {"Rh–Rh": 3.94}, "lowest_mixture_of_other_formulas": [{"formula": "CaRh2Ge2", "space_group": "I4/mmm", "share_of_atoms": 0.6, "formation_energy_eV_per_atom": -0.867, "structure_is_from": "the Materials Project"}, {"formula": "CaGe2", "space_group": "R-3m", "share_of_atoms": 0.24, "formation_energy_eV_per_atom": -0.56, "structure_is_from": "the Materials Project"}, {"formula": "Rh3Ga5", "space_group": "P-1", "share_of_atoms": 0.16, "formation_energy_eV_per_atom": -0.633, "structure_is_from": "the Materials Project"}], "energy_above_that_mixture_meV_per_atom": 115}, "structure": {"cell": {"a": 4.156, "c": 10.532}, "sites": [["Ca", "2g", 0, 0.5, 0.2539], ["Rh", "1a", 0, 0, 0], ["Rh", "2g", 0, 0.5, 0.6248], ["Ga", "1b", 0.5, 0.5, 0], ["Ge", "1c", 0.5, 0.5, 0.5], ["Ge", "1d", 0, 0, 0.5], ["Ge", "2g", 0, 0.5, 0.858]], "relaxed_in": "r²SCAN", "before_relaxation": {"source": "a calculated one from the Alexandria database", "space_group": "P-4m2", "cell": {"a": 4.201, "c": 10.589}, "sites": [["Ca", "2g", 0, 0.5, 0.2542], ["Rh", "1a", 0, 0, 0], ["Rh", "2g", 0, 0.5, 0.6249], ["Ga", "1b", 0.5, 0.5, 0], ["Ge", "1c", 0.5, 0.5, 0.5], ["Ge", "1d", 0, 0, 0.5], ["Ge", "2g", 0, 0.5, 0.8582]]}}, "notes_on_the_results": {"notes": ["No lower state came from starting with parallel or opposed spins."]}, "run_times": {"relaxation_and_ground_state": ["The learned potential PET-MAD, first guess at the structure, which DFT may not use (10 atoms): 15 s on 4 vCPUs (AMD EPYC).", "r²SCAN single point, 9 runs (10 atoms): from 11 s (196 k-points, light settings) to 26 s (196 k-points, spin-polarised, light settings) on 4 vCPUs (AMD EPYC), summing to 2.6 min.", "r²SCAN single point, 3 runs (20 atoms, spin-polarised, light settings): from 15 s (98 k-points) to 18 s (108 k-points) on 16 vCPUs, summing to 48 s.", "r²SCAN relaxation (10 atoms, 200 k-points, 5 steps): 26 s on 4 vCPUs (AMD EPYC).", "r²SCAN relaxation (10 atoms, 486 k-points, 4 steps): 14 s on 16 vCPUs (AMD EPYC).", "r²SCAN single point with band energies (10 atoms, 256 k-points, bands at 126 k-points): 17 s on 16 vCPUs (Intel Xeon).", "Together these used 34 vCPU-minutes."]}}